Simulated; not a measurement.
{"material": "Ti₃Cu₄ on 3C-SiC(110)", "family": "contacts to silicon carbide", "design": {"semiconductor": "3C-SiC", "face": "(110)", "contact": "Ti3Cu4"}, "name": "Ti₃Cu₄ on 3C-SiC(110)", "semiconductor": "3C-SiC", "semiconductor_face": "(110)", "contact": "Ti3Cu4", "contact_structure": "relaxed from COD 1525233", "contact_space_group": "I4/mmm", "spin": "none, so any magnetic order is left out", "terminating_element": null, "segregated_element": null, "method": "Periodic cells of alternating semiconductor and contact, each with two interfaces and its own orientation of the contact, which takes the strain. The learned potential PET-MAD chose each cell's endings and arrangement. Our DFT code then relaxed all but the semiconductor's middle in r²SCAN (PAW, 480 eV). A barrier joins r²SCAN's Fermi level to the bulk's HSE06 band edges through the electrostatic potential in that middle, with spin–orbit coupling in the valence edge. It and the interface energy are means of the cell's two interfaces. The interface energy is against the bulk semiconductor and the strained contact, whose strain energy is the learned potential's, at the chemical potentials given, which are in the middle of any range that is left free, and against the pure element for any added atoms. That with no reservoir has each cell at the potentials that favour it least, of those that the two crystals allow. A relaxation has settled once its forces are under 0.12 eV/Å and the next step promises under 0.03 eV, or once they are under 0.35 eV/Å and two steps have gained under 0.03 eV.", "check_against_measurements": {"summary": "This method failed its comparison with measurements on such contacts. Against 8 published barriers of cleanly laid or reacted contacts on bare 6H-SiC, it was 0.39 eV off (root mean square), and 0.18 eV too high on average. Seven more, on oxygen-covered 3C-SiC, were 0.71 eV too low. Over all 15, the difference between two contacts was 0.51 eV off, which is worse than the 0.41 eV of predicting none, and had the right sign in only 12 of 23 pairs that differ by 0.2 eV or more. Most compounds, and interface energies, are unchecked. The calculated gaps are 0.11 to 0.14 eV under the measured ones in Hara's thesis (Kyoto University). So these values are this method's, and aren't known to be a real contact's.", "properties": {}}, "notes": ["with one cell, the barrier is that of the arrangement found, and another search could give a different one", "every interface is clean and at 0 K; the search lets the outer 3 to 4 Å of each crystal mix, which for a reactive metal can take up most or all of the contact, as that may be only 11 Å thick", "the search is short and can miss the lowest arrangement, and the barriers have no image lowering or band bending", "the k-mesh is shifted to leave out the zone's centre, so states at a band's very edge aren't sampled; a negative barrier means that the Fermi level lies in the band, and its size is rough", "VASP supplied the band edges' small steps from the k-mesh to the true extrema, and the spin–orbit shift"], "caution": "Some of these results are doubtful; see the notes after them.", "electron_barrier_eV": 0.24, "hole_barrier_eV": 1.99, "hse06_band_gap_eV": 2.22, "interface_energy_J_per_m2": 1.02, "interface_energy_with_no_reservoir_J_per_m2": 1.23, "values_are": "means over the cells", "cells_without_a_result": 0, "barrier_standard_error_eV": 0.27, "barrier_standard_error_is": "from the 0.27 eV by which such a contact's cells usually scatter", "chemical_potentials_against_the_elements_eV": {"Si": -0.36, "C": -0.36, "Ti": -0.16, "Cu": -0.12}, "cells": [{"contact_face": "(001)", "contact_strains_percent": [-1.2, -6.9], "area_angstrom2": 53.6, "formula": "C54Cu49Si53Ti43", "electron_barrier_eV": 0.24, "hole_barrier_eV": 1.99, "interface_energy_J_per_m2": 1.02, "rough_electron_barriers_at_the_semiconductors_upper_and_lower_faces_from_the_field_in_its_middle_eV": [0.02, 0.46], "k_mesh": [4, 4, 1], "largest_force_eV_per_angstrom": 0.11, "relaxation_settled": true, "thickest_mixed_layer_angstrom": 0.0, "contact_atoms": 92, "contact_atoms_over_3.6_angstrom_from_the_semiconductors": 72, "structure_from_the_learned_potential": {"lattice_angstrom": [[6.157, 0.0, 0.0], [0.0, 8.707, 0.0], [-0.001, -3.103, 43.774]], "species": ["Cu", "Cu", "Cu", "Cu", "Cu", "Cu", "Cu", "Cu", "Cu", "Cu", "Cu", "Cu", "Ti", "Ti", "Ti", "Ti", "Ti", "Ti", "C", "C", "Si", "C", "C", "Si", "Si", "Si", "Si", "C", "C", "Si", "Si", "C", "C", "C", "C", "Si", "Si", "Si", "C", "Si", "C", "Si", "C", "Si", "C", "Si", "C", "Si", "C", "Si", "C", "Si", "C", "Si", "C", "Si", "C", "Si", "C", "Si", "C", "Si", "C", "Si", "C", "Si", "C", "Si", "C", "Si", "C", "Si", "C", "Si", "C", "Si", "C", "Si", "C", "Si", "C", "Si", "C", "Si", "C", "Si", "C", "Si", "C", "Si", "C", "Si", "C", "Si", "C", "Si", "C", "Si", "C", "Si", "C", "Si", "Si", "Si", "Si", "C", "C", "C", "C", "C", "C", "Si", "Si", "C", "Si", "Si", "C", "Si", "C", "C", "Si", "Si", "Si", "C", "C", "Ti", "Cu", "Ti", "Ti", "Ti", "Ti", "Ti", "Ti", "Cu", "Cu", "Cu", "Cu", "Cu", "Cu", "Cu", "Cu", "Cu", "Cu", "Cu", "Cu", "Ti", "Ti", "Ti", "Ti", "Ti", "Ti", "Ti", "Ti", "Ti", "Ti", "Ti", "Ti", "Cu", "Cu", "Cu", "Cu", "Cu", "Cu", "Cu", "Cu", "Cu", "Cu", "Cu", "Cu", "Ti", "Ti", "Ti", "Ti", "Ti", "Ti", "Cu", "Cu", "Cu", "Cu", "Cu", "Cu", "Cu", "Cu", "Cu", "Cu", "Cu", "Cu", "Ti", "Ti", "Ti", "Ti", "Ti", "Ti", "Ti", "Ti", "Ti", "Ti", "Ti", "Ti"], "cartesian_positions_angstrom": [[6.12, 4.591, -13.5], [3.12, 4.589, -13.504], [3.031, 1.718, -13.42], [0.054, 1.717, -13.418], [3.086, 7.54, -13.407], [6.156, 7.539, -13.405], [1.545, 5.998, -12.232], [4.618, 6.017, -12.215], [1.543, 3.275, -12.196], [4.62, 0.334, -12.142], [4.619, 3.164, -12.138], [1.545, 0.233, -12.055], [0.126, 1.884, -10.611], [2.968, 1.88, -10.604], [0.017, 7.401, -10.513], [3.067, 7.409, -10.505], [3.076, 4.554, -10.419], [0.002, 4.554, -10.419], [4.618, 5.902, -10.175], [1.54, 5.912, -10.162], [4.633, 0.349, -9.72], [3.076, 3.282, -8.594], [0.007, 3.282, -8.594], [1.542, 2.198, -8.456], [4.62, 2.279, -8.388], [1.537, 6.599, -8.398], [4.617, 6.541, -8.385], [6.127, 7.617, -8.365], [3.103, 7.615, -8.363], [3.07, 4.326, -6.995], [0.009, 4.326, -6.994], [1.538, 5.412, -6.942], [1.54, 1.102, -6.914], [4.618, 5.384, -6.932], [4.618, 1.109, -6.904], [3.076, 0.024, -6.908], [0.003, 0.024, -6.907], [4.618, 6.518, -5.385], [3.074, 3.272, -5.411], [4.618, 2.195, -5.371], [3.079, 7.615, -5.384], [1.54, 6.521, -5.384], [6.161, 3.272, -5.411], [1.539, 2.186, -5.38], [6.158, 7.615, -5.384], [0.0, 0.0, -3.848], [4.618, 5.442, -3.848], [0.0, 4.354, -3.848], [4.618, 1.088, -3.848], [3.079, 0.0, -3.848], [1.539, 5.442, -3.848], [3.079, 4.354, -3.848], [1.539, 1.088, -3.848], [1.539, 2.177, -2.309], [0.0, 7.619, -2.309], [1.539, 6.531, -2.309], [0.0, 3.265, -2.309], [4.618, 2.177, -2.309], [3.079, 7.619, -2.309], [4.618, 6.531, -2.309], [3.079, 3.265, -2.309], [3.079, 4.354, -0.77], [1.539, 1.088, -0.77], [3.079, 0.0, -0.77], [1.539, 5.442, -0.77], [6.157, 4.354, -0.77], [4.618, 1.088, -0.77], [6.157, 0.0, -0.77], [4.618, 5.442, -0.77], [4.618, 6.531, 0.77], [3.079, 3.265, 0.77], [4.618, 2.177, 0.77], [3.079, 7.619, 0.77], [1.539, 6.531, 0.77], [0.0, 3.265, 0.77], [1.539, 2.177, 0.77], [0.0, 7.619, 0.77], [0.0, 0.0, 2.309], [4.618, 5.442, 2.309], [0.0, 4.354, 2.309], [4.618, 1.088, 2.309], [3.079, 0.0, 2.309], [1.539, 5.442, 2.309], [3.079, 4.354, 2.309], [1.539, 1.088, 2.309], [1.539, 2.177, 3.848], [0.0, 7.619, 3.848], [1.539, 6.531, 3.848], [0.0, 3.265, 3.848], [4.618, 2.177, 3.848], [3.079, 7.619, 3.848], [4.618, 6.531, 3.848], [3.079, 3.265, 3.848], [3.076, 4.35, 5.389], [1.539, 1.088, 5.405], [3.079, -0.001, 5.379], [1.539, 5.439, 5.39], [0.003, 4.35, 5.389], [4.618, 1.085, 5.384], [-0.0, -0.001, 5.379], [4.618, 5.436, 5.394], [4.618, 2.181, 6.902], [1.54, 6.522, 6.917], [4.618, 6.524, 6.92], [1.54, 2.176, 6.943], [3.075, 7.614, 6.927], [0.004, 7.614, 6.927], [-0.001, 3.254, 6.949], [3.08, 3.254, 6.949], [1.539, 5.384, 8.428], [4.618, 1.096, 8.437], [3.094, 0.006, 8.44], [6.142, 0.007, 8.441], [4.618, 5.412, 8.462], [6.148, 4.334, 8.494], [3.087, 4.335, 8.494], [1.539, 1.096, 8.529], [4.62, 6.56, 9.963], [3.066, 7.598, 9.955], [0.015, 7.599, 9.955], [4.615, 2.154, 10.006], [1.538, 2.338, 10.032], [1.541, 6.343, 10.03], [3.105, 3.352, 10.122], [6.125, 3.35, 10.123], [1.543, 0.05, 10.782], [4.61, 0.123, 11.148], [4.613, 4.417, 11.416], [1.527, 4.411, 11.771], [3.052, 6.901, 12.143], [0.03, 6.904, 12.143], [0.017, 1.922, 12.171], [3.064, 1.949, 12.185], [1.547, 0.071, 13.55], [4.616, 0.02, 13.558], [4.669, 3.167, 13.773], [4.619, 5.702, 13.781], [1.551, 5.823, 13.902], [1.509, 3.0, 13.92], [3.161, 1.5, 14.96], [6.116, 7.344, 14.983], [6.084, 1.46, 14.974], [3.129, 7.35, 14.983], [3.073, 4.397, 15.166], [0.018, 4.441, 15.201], [4.615, 5.888, 16.628], [4.626, 2.937, 16.625], [4.62, 0.056, 16.578], [1.552, 5.898, 16.634], [1.545, 2.926, 16.629], [1.549, 0.066, 16.509], [3.077, 7.338, 18.397], [3.082, 4.411, 18.399], [3.079, 1.49, 18.396], [0.011, 7.337, 18.394], [0.006, 4.414, 18.394], [0.01, 1.488, 18.393], [4.623, 5.875, 19.911], [4.627, 2.957, 19.909], [4.624, 0.06, 19.933], [1.545, 5.873, 19.915], [1.541, 2.957, 19.915], [1.544, 0.063, 19.948], [3.084, 7.315, 21.231], [3.085, 4.414, 21.217], [3.086, 1.518, 21.228], [0.003, 7.314, 21.231], [0.003, 4.416, 21.218], [0.001, 1.516, 21.231], [1.544, 0.065, 22.718], [1.544, 5.864, 22.708], [1.543, 2.965, 22.709], [4.621, 0.062, 22.716], [4.621, 5.865, 22.71], [4.622, 2.967, 22.71], [3.08, 7.318, 24.192], [3.081, 4.411, 24.19], [3.084, 1.517, 24.195], [0.006, 7.318, 24.192], [0.005, 4.412, 24.19], [0.002, 1.517, 24.195], [1.542, 0.069, 25.501], [1.542, 5.858, 25.489], [1.542, 2.966, 25.498], [4.621, 0.063, 25.497], [4.621, 5.86, 25.485], [4.621, 2.97, 25.499], [3.081, 7.305, 27.009], [3.082, 4.417, 27.028], [3.085, 1.516, 27.026], [0.003, 7.305, 27.008], [0.002, 4.417, 27.027], [-0.001, 1.516, 27.026], [1.54, 0.054, 28.777], [1.54, 5.864, 28.812], [1.541, 2.968, 28.828], [4.62, 0.031, 28.792], [4.62, 5.878, 28.834], [4.62, 2.98, 28.813]]}, "structure_relaxed_in_r2scan": {"lattice_angstrom": [[6.157, 0.0, 0.0], [0.0, 8.707, 0.0], [0.0, -3.102, 43.699]], "species": ["Cu", "Cu", "Cu", "Cu", "Cu", "Cu", "Cu", "Cu", "Cu", "Cu", "Cu", "Cu", "Ti", "Ti", "Ti", "Ti", "Ti", "Ti", "C", "C", "Si", "C", "C", "Si", "Si", "Si", "Si", "C", "C", "Si", "Si", "C", "C", "C", "C", "Si", "Si", "Si", "C", "Si", "C", "Si", "C", "Si", "C", "Si", "C", "Si", "C", "Si", "C", "Si", "C", "Si", "C", "Si", "C", "Si", "C", "Si", "C", "Si", "C", "Si", "C", "Si", "C", "Si", "C", "Si", "C", "Si", "C", "Si", "C", "Si", "C", "Si", "C", "Si", "C", "Si", "C", "Si", "C", "Si", "C", "Si", "C", "Si", "C", "Si", "C", "Si", "C", "Si", "C", "Si", "C", "Si", "C", "Si", "Si", "Si", "Si", "C", "C", "C", "C", "C", "C", "Si", "Si", "C", "Si", "Si", "C", "Si", "C", "C", "Si", "Si", "Si", "C", "C", "Ti", "Cu", "Ti", "Ti", "Ti", "Ti", "Ti", "Ti", "Cu", "Cu", "Cu", "Cu", "Cu", "Cu", "Cu", "Cu", "Cu", "Cu", "Cu", "Cu", "Ti", "Ti", "Ti", "Ti", "Ti", "Ti", "Ti", "Ti", "Ti", "Ti", "Ti", "Ti", "Cu", "Cu", "Cu", "Cu", "Cu", "Cu", "Cu", "Cu", "Cu", "Cu", "Cu", "Cu", "Ti", "Ti", "Ti", "Ti", "Ti", "Ti", "Cu", "Cu", "Cu", "Cu", "Cu", "Cu", "Cu", "Cu", "Cu", "Cu", "Cu", "Cu", "Ti", "Ti", "Ti", "Ti", "Ti", "Ti", "Ti", "Ti", "Ti", "Ti", "Ti", "Ti"], "cartesian_positions_angstrom": [[6.107, 4.613, -13.442], [3.134, 4.613, -13.442], [3.025, 1.724, -13.396], [0.059, 1.724, -13.397], [3.088, 7.514, -13.377], [6.154, 7.513, -13.377], [1.542, 5.988, -12.198], [4.62, 6.041, -12.175], [1.542, 3.279, -12.174], [4.621, 0.334, -12.133], [4.621, 3.147, -12.109], [1.542, 0.226, -12.07], [0.148, 1.879, -10.624], [2.938, 1.88, -10.623], [0.038, 7.413, -10.504], [3.045, 7.416, -10.502], [3.09, 4.574, -10.405], [-0.009, 4.572, -10.403], [4.619, 5.908, -10.166], [1.541, 5.916, -10.159], [4.623, 0.359, -9.755], [3.072, 3.272, -8.594], [0.009, 3.272, -8.592], [1.54, 2.18, -8.458], [4.619, 2.266, -8.412], [1.54, 6.619, -8.404], [4.618, 6.558, -8.396], [6.131, 7.619, -8.35], [3.105, 7.617, -8.348], [3.069, 4.327, -6.999], [0.01, 4.326, -6.998], [1.539, 5.416, -6.955], [1.54, 1.101, -6.907], [4.618, 5.387, -6.942], [4.618, 1.121, -6.892], [3.079, 0.027, -6.902], [0.001, 0.027, -6.902], [4.618, 6.516, -5.399], [3.074, 3.275, -5.404], [4.618, 2.199, -5.374], [3.08, 7.616, -5.378], [1.54, 6.522, -5.398], [6.162, 3.275, -5.404], [1.539, 2.187, -5.387], [6.155, 7.616, -5.379], [0.0, 0.0, -3.848], [4.618, 5.442, -3.848], [0.0, 4.354, -3.848], [4.618, 1.088, -3.848], [3.079, 0.0, -3.848], [1.539, 5.442, -3.848], [3.079, 4.354, -3.848], [1.539, 1.088, -3.848], [1.539, 2.177, -2.309], [0.0, 7.619, -2.309], [1.539, 6.531, -2.309], [0.0, 3.265, -2.309], [4.618, 2.177, -2.309], [3.079, 7.619, -2.309], [4.618, 6.531, -2.309], [3.079, 3.265, -2.309], [3.079, 4.354, -0.77], [1.539, 1.088, -0.77], [3.079, 0.0, -0.77], [1.539, 5.442, -0.77], [6.157, 4.354, -0.77], [4.618, 1.088, -0.77], [6.157, 0.0, -0.77], [4.618, 5.442, -0.77], [4.618, 6.531, 0.77], [3.079, 3.265, 0.77], [4.618, 2.177, 0.77], [3.079, 7.619, 0.77], [1.539, 6.531, 0.77], [0.0, 3.265, 0.77], [1.539, 2.177, 0.77], [0.0, 7.619, 0.77], [0.0, 0.0, 2.309], [4.618, 5.442, 2.309], [0.0, 4.354, 2.309], [4.618, 1.088, 2.309], [3.079, 0.0, 2.309], [1.539, 5.442, 2.309], [3.079, 4.354, 2.309], [1.539, 1.088, 2.309], [1.539, 2.177, 3.848], [0.0, 7.619, 3.848], [1.539, 6.531, 3.848], [0.0, 3.265, 3.848], [4.618, 2.177, 3.848], [3.079, 7.619, 3.848], [4.618, 6.531, 3.848], [3.079, 3.265, 3.848], [3.075, 4.352, 5.4], [1.539, 1.09, 5.402], [3.079, 0.001, 5.386], [1.539, 5.445, 5.39], [0.004, 4.351, 5.4], [4.618, 1.089, 5.381], [0.0, 0.0, 5.387], [4.618, 5.44, 5.393], [4.618, 2.188, 6.909], [1.54, 6.524, 6.935], [4.618, 6.526, 6.932], [1.541, 2.177, 6.951], [3.076, 7.622, 6.93], [0.004, 7.622, 6.932], [0.002, 3.262, 6.951], [3.078, 3.263, 6.951], [1.54, 5.4, 8.447], [4.618, 1.116, 8.433], [3.101, 0.015, 8.457], [6.136, 0.016, 8.459], [4.62, 5.413, 8.46], [6.151, 4.334, 8.52], [3.087, 4.336, 8.52], [1.541, 1.102, 8.525], [4.62, 6.536, 9.978], [3.097, 7.61, 9.962], [-0.013, 7.61, 9.964], [4.615, 2.136, 10.036], [1.54, 2.323, 10.055], [1.54, 6.33, 10.07], [3.102, 3.358, 10.148], [6.133, 3.356, 10.149], [1.543, 0.03, 10.768], [4.6, 0.108, 11.166], [4.618, 4.407, 11.463], [1.53, 4.41, 11.79], [3.065, 6.903, 12.134], [0.015, 6.916, 12.134], [0.02, 1.889, 12.166], [3.061, 1.913, 12.186], [1.548, 0.078, 13.499], [4.612, 0.036, 13.586], [4.66, 3.137, 13.765], [4.628, 5.708, 13.771], [1.538, 5.795, 13.876], [1.507, 3.012, 13.894], [3.123, 1.507, 14.958], [6.152, 7.342, 14.962], [6.117, 1.472, 14.968], [3.09, 7.336, 14.956], [3.076, 4.397, 15.121], [0.012, 4.429, 15.164], [4.615, 5.883, 16.602], [4.62, 2.95, 16.615], [4.616, 0.06, 16.552], [1.552, 5.888, 16.619], [1.545, 2.938, 16.618], [1.546, 0.06, 16.538], [3.082, 7.333, 18.402], [3.084, 4.418, 18.406], [3.079, 1.495, 18.394], [0.004, 7.332, 18.394], [0.003, 4.42, 18.398], [0.007, 1.493, 18.391], [4.624, 5.872, 19.927], [4.625, 2.958, 19.922], [4.623, 0.062, 19.943], [1.541, 5.868, 19.929], [1.54, 2.961, 19.921], [1.542, 0.058, 19.947], [3.085, 7.313, 21.224], [3.085, 4.414, 21.214], [3.082, 1.516, 21.217], [0.002, 7.314, 21.225], [0.001, 4.415, 21.216], [0.004, 1.515, 21.22], [1.544, 0.064, 22.698], [1.543, 5.863, 22.7], [1.543, 2.964, 22.69], [4.621, 0.063, 22.697], [4.621, 5.863, 22.702], [4.621, 2.963, 22.695], [3.082, 7.323, 24.176], [3.08, 4.411, 24.171], [3.078, 1.51, 24.173], [0.004, 7.323, 24.175], [0.006, 4.411, 24.171], [0.007, 1.51, 24.172], [1.543, 0.064, 25.474], [1.542, 5.865, 25.452], [1.542, 2.963, 25.461], [4.621, 0.066, 25.465], [4.621, 5.864, 25.453], [4.621, 2.962, 25.455], [3.084, 7.31, 26.99], [3.083, 4.418, 26.986], [3.086, 1.518, 26.997], [0.001, 7.31, 26.989], [0.002, 4.418, 26.986], [-0.001, 1.518, 26.997], [1.543, 0.059, 28.752], [1.542, 5.861, 28.774], [1.543, 2.975, 28.796], [4.621, 0.043, 28.771], [4.621, 5.874, 28.797], [4.621, 2.978, 28.779]]}}], "notes_on_the_results": {"notes": ["at electron barriers under 0.02 eV the Fermi level is inside r²SCAN's own conduction band, whose electrons may hold the barrier up", "the search could add or remove atoms at the chemical potentials given, as if from a reservoir, and the interface energy includes what that gained; had the two crystals been their only source, with pure elements left over, the same cells would give 1.23 J/m², or less if those elements reacted in turn"]}, "run_times": ["structure search with the learned potential PET-MAD (199 atoms): 1,414 s on 16 vCPUs (AMD EPYC).", "r²SCAN relaxation in our DFT code (199 atoms): 190 s on 16 vCPUs (AMD EPYC).", "r²SCAN single point in our DFT code (199 atoms): 1,831 s on 16 vCPUs (AMD EPYC)."]}